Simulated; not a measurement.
{"formula": "K3Tl3RuO8", "space_group": "C2/m", "property": "Bader charges", "method": {"name": "r²SCAN, with Bader's analysis of the density", "program": "our DFT code", "known_error": "In our tests on over 100 crystals, our DFT code's and VASP's mean charges of an element differed by 0.01 e in the median, and by about 0.3 e at most, in perchlorates, where our DFT code's match a calculation with all the electrons."}, "notes": ["Sites are numbered by element in the order of the structure's list, and are given only where an element's atoms differ by 0.05 e or more.", "A Bader charge is not an oxidation state: in a salt it's usually smaller, and in an alloy it also counts how the atoms share the space.", "Our own script averages the atoms' charges, and gives any maximum of the density on a bond between two like atoms of a non-metal or metalloid to those atoms.", "Electrons between the atoms, as in an electride, count as an atom's unless the density has a maximum there.", "The values leave out spin–orbit coupling.", "The remaining notes are on the crystal's structure and ground state.", "Without a U, r²SCAN can turn an insulating oxide or halide with moments into a metal.", "The magnetic orders were compared without spin–orbit coupling, which is strong on Ru, and can change which is lowest.", "r²SCAN can give a metal moments that are too large, or that the real one lacks, and can choose the wrong order."], "caution": "The crystal's structure or ground state is in some doubt; see the notes after the results.", "values": {"mean_charges_e": {"K": 0.84, "Tl": 1.44, "Ru": 1.95, "O": -1.1}, "charges_of_unlike_sites_e": {"Tl1": 1.5, "Tl2": 1.41}, "mean_basin_volumes_Å3": {"K": 18.6, "Tl": 17.9, "Ru": 10.6, "O": 14.3}}, "structure": {"cell": {"a": 11.609, "b": 6.82, "c": 7.326, "beta": 122.75}, "sites": [["K", "2a", 0, 0, 0], ["K", "4e", 0.25, 0.25, 0], ["Tl", "2d", 0, 0.5, 0.5], ["Tl", "4f", 0.25, 0.25, 0.5], ["Ru", "2c", 0, 0, 0.5], ["O", "4i", 0.2046, 0, 0.6756], ["O", "4i", 0.2767, 0, 0.3055], ["O", "8j", 0.0138, 0.2107, 0.3248]], "relaxed_in": "r²SCAN", "starting_structure": "a calculated one from the Alexandria database"}, "ground_state": {"method": "r²SCAN", "program": "our DFT code", "energy_above_hull_meV_per_atom": 30, "magnetic_order": "antiferromagnetic", "kind_of_order_is_decided_in_this_method": false}, "notes_on_the_results": {"notes": ["The basins leave out 4% of the cell, where the density is under 0.001 electrons per bohr³.", "The remaining notes are on the crystal's structure and ground state.", "The magnetic order is undecided, since the lowest states are too close to rank with confidence."]}, "run_times": {"this_property": ["Our DFT code, r²SCAN single point with Bader charges (30 atoms, 240 k-points, spin-polarised): 1.7 min on 16 vCPUs (Intel Xeon)."]}}